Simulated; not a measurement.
{"formula": "HfZrBiSb", "space_group": "P-3m1", "property": "Bader charges", "method": {"name": "r²SCAN+rVV10, with Bader's analysis of the density", "program": "our DFT code", "known_error": "In our tests on over 100 crystals, our DFT code's and VASP's mean charges of an element differed by 0.01 e in the median, and by about 0.3 e at most, in perchlorates, where our DFT code's match a calculation with all the electrons."}, "notes": ["A Bader charge is not an oxidation state: in a salt it's usually smaller, and in an alloy it also counts how the atoms share the space.", "Our own script averages the atoms' charges, and gives any maximum of the density on a bond between two like atoms of a non-metal or metalloid to those atoms.", "Electrons between the atoms, as in an electride, count as an atom's unless the density has a maximum there.", "The values leave out spin–orbit coupling."], "values": {"mean_charges_e": {"Hf": 1.45, "Zr": 1.42, "Bi": -1.25, "Sb": -1.62}, "mean_basin_volumes_Å3": {"Hf": 16.5, "Zr": 16.6, "Bi": 34.9, "Sb": 32.5}}, "structure": {"cell": {"a": 4.138, "c": 13.555}, "sites": [["Hf", "2d", "1/3", "2/3", 0.1133], ["Zr", "2d", "1/3", "2/3", 0.3854], ["Bi", "2d", "1/3", "2/3", 0.7528], ["Sb", "1a", 0, 0, 0], ["Sb", "1b", 0, 0, 0.5]], "relaxed_in": "r²SCAN+rVV10", "starting_structure": "a calculated one from the Open Quantum Materials Database"}, "ground_state": {"method": "r²SCAN+rVV10", "program": "our DFT code", "energy_above_hull_meV_per_atom": 72, "magnetic_order": "none"}, "run_times": {"this_property": ["Our DFT code, r²SCAN+rVV10 single point with Bader charges (8 atoms, 576 k-points): 49 s on 4 vCPUs (Intel Xeon)."]}}